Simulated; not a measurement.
{"property": "XPS core-level shifts at a defect", "host": "wurtzite GaN", "formula": "GaN", "space_group": "P6_3mc", "defect": "an interstitial Rh", "symbol": "Rh_i(+3)", "charge": 3, "series": ["Core-level shifts of Rh in wurtzite GaN", "Core-level shifts of the host's atoms around an interstitial guest in wurtzite GaN"], "method": "Every value is calculated by DFT, and not measured, in the plane-wave PAW program VASP 6.6.1. The cell has 156 sites, on a lattice from r²SCAN in our DFT code, with one mean-value k-point, a cutoff of 410 eV, a finer grid for the density than usual and the PAW files Ga_d_GW, N and Rh_pv. The start is the lowest state of this charge in an earlier search of many sites, shapes and spins, in r²SCAN and HSE06. Its relaxation is in the meta-GGA r²SCAN, as a closed shell. That state's bonds, charges and core levels are used to choose at most three atoms, within 5.5 Å of the defect. On that structure, r²SCAN, the screened hybrid HSE06 and the GGA PBEsol give each one's binding energy as the difference of two total energies (ΔSCF), without and with a whole core hole. Its electron leaves the cell, the valence electrons relax, and the atoms and the other core electrons are held. The hole has no spin, and there is no spin–orbit coupling. Such an energy holds a constant of the PAW file, so only its shift is given, from a reference in the same supercell. Our own code aligns each cell with the perfect one by its far atoms' core levels, and takes out the potential of a charged defect's images, as Kumagai and Oba's point charges (Phys. Rev. B 89, 195205) in the crystal's calculated static permittivity. Bader charges are from critic2, with the smooth valence density summed in the whole density's basins, so they can differ from all-electron ones. The warm-ups start from neutral atoms' density, which in a charged cell draws a harmless warning from VASP's mixer (BRMIX).", "definitions": "A positive shift is to a higher binding energy. It's that between two peaks of one sample, with one Fermi level, in the limit of few defects. A defect that moves the Fermi level also moves all the peaks together, which isn't counted. A charged defect's own potential is counted, with no screening by free carriers or by a nearby defect of the other sign. The initial-state part is from the Kohn–Sham core level in the ground state, and the screening part is the rest, which is negative where the electrons screen the hole better than at the reference. The final state is the one that an SCF with a closed shell reached, and there are no satellites, widths or intensities. Few atoms lie beside a dilute defect, so a shift doesn't show that its peak could be seen. A small v is a vacancy.", "lab_check": "This method missed its lab check, whose mark was a mean miss of 25%. On 36 shifts of a host's atom with one or two known bonds changed, r²SCAN's mean miss was 0.63 eV, or 56% of the measured shifts' mean size (59% in HSE06 and 52% in PBEsol). Of the 34 that were measured at 0.3 eV or more, it gave 33 the right sign and 1 almost no shift, but it gave the smaller shift of Si–H in silicon the wrong sign. All are lines of O, C, Si, Ge or As, so no metal's line was checked, and none was measured at a lone defect in a bulk crystal. They are of the same bond at a surface, at an interface or in a film, where its strain, screening and charge differ. Our shift was too large in 13 of the 14 where our defect was charged (mostly O–H), and too small in 15 of the 22 where it was neutral. On 6 shifts between two forms of a guest, mostly in heavily doped or implanted samples, r²SCAN's mean miss was 2.55 eV (89%), with every sign right. Most of that miss is from two shifts in SiO₂ between forms of opposite charge, which it made about 2.5 times too large.", "known_error": "In our tests in r²SCAN, a cell about twice as large moved 35 shifts at 16 charged defects by a mean 0.02 eV (1.5% of their mean size) and at most 0.08, and 12 shifts at 6 neutral ones by a mean 0.04 eV (6%) and at most 0.15, at a deep defect in silicon. A cutoff of 600 eV with harder PAW files for the light elements moved 20 shifts by a mean 0.01 eV (0.7%). Like atoms' core levels in the perfect cells differ by up to 0.04 eV, and mostly by under 0.01, so a shift of under 0.1 eV means little. Searching 47 defects again, with three times the random moves, found a state that was over 0.1 eV lower at 5 of their 154 stable charges (3%), all in oxides.", "notes": ["A list of an atom's neighbours stops at twelve or fourteen, and may skip mere contacts, so more atoms can lie within its range of lengths."], "lines": [{"line": "Rh 3d", "atom": "Rh1", "which": "the defect's own Rh", "neighbours_in_r²SCAN": "6 N at 2.15 to 2.21 Å and 6 Ga at 2.32 to 2.76 Å", "Bader_charge_in_r²SCAN_e": 0.74, "against": "the line of Rh_i(-1) in the same crystal", "note": "With the hole the far atoms feel only part of the charge that they do of a hole in the perfect crystal (66% in r²SCAN and 61% in PBEsol). So some charge may have fallen towards that hole, or another final state may lie close by, and this shift is less sure.", "shift_eV": {"r²SCAN": 5.3, "HSE06": 5.99, "PBEsol": 4.92}, "agreement_between_methods": "The three methods agree on the sign. They span 1.07 eV, or 20% of their mean size.", "parts_in_r²SCAN_eV": {"initial_state": 5.51, "screening": -0.21}, "alignment_and_images_included_in_r²SCAN_eV": 1.31, "reference_sites_in_r²SCAN": [{"neighbours": "3 N at 2.08 to 2.43 Å and 5 Ga at 2.16 to 2.50 Å", "Bader_charge_e": -0.35}]}, {"line": "Ga 2p", "atom": "Ga10", "which": "the Ga whose bonds the defect changes most, or one of several such, which is on or near a site of its own, 2.3 Å from the nearest part of the defect", "neighbours_in_r²SCAN": "4 N at 1.81 to 2.07 Å and 1 Rh at 2.32 Å", "Bader_charge_in_r²SCAN_e": 1.59, "against": "the line of Ga in the perfect crystal", "shift_eV": {"r²SCAN": 1.92, "HSE06": 2.02, "PBEsol": 1.82}, "agreement_between_methods": "The three methods agree on the sign. They span 0.20 eV, or 10% of their mean size.", "parts_in_r²SCAN_eV": {"initial_state": 2.07, "screening": -0.15}, "alignment_and_images_included_in_r²SCAN_eV": 1.07, "reference_sites_in_r²SCAN": [{"neighbours": "4 N at 1.95 Å", "Bader_charge_e": 1.61}]}, {"line": "N 1s", "atom": "N6", "which": "the N whose bonds the defect changes most, or one of several such, which is on or near a site of its own, 2.2 Å from the nearest part of the defect", "neighbours_in_r²SCAN": "4 Ga at 2.01 to 2.05 Å and 1 Rh at 2.21 Å", "Bader_charge_in_r²SCAN_e": -1.51, "against": "the line of N in the perfect crystal", "shift_eV": {"r²SCAN": 1.71, "HSE06": 1.83, "PBEsol": 1.67}, "agreement_between_methods": "The three methods agree on the sign. They span 0.16 eV, or 9% of their mean size.", "parts_in_r²SCAN_eV": {"initial_state": 2.08, "screening": -0.37}, "alignment_and_images_included_in_r²SCAN_eV": 1.07, "reference_sites_in_r²SCAN": [{"neighbours": "4 Ga at 1.95 Å", "Bader_charge_e": -1.61}]}], "structure_in_r²SCAN": {"shape": "One Rh lies between the sites, with 6 N at 2.15 to 2.21 Å and 6 Ga at 2.32 to 2.76 Å.", "largest_force_eV_per_Å": 0.03, "triplet_above_the_closed_shell_at_this_structure_and_k_point_eV": 1.85, "nearest_and_most_shifted_atoms": {"columns": "atom, x, y and z (Å from the defect's middle), Bader charge (e), and initial-state shift (eV; Ga 2p, N 1s and Rh 3d) from its own site in the perfect crystal, or for one of the defect's own atoms from its reference", "rows": ["Rh1 0.000 0.000 0.000 +0.74 +5.51", "N2 0.001 1.785 1.201 -1.52 +1.95", "N3 -1.550 -0.895 1.198 -1.52 +1.96", "N4 1.552 -0.893 1.200 -1.52 +1.95", "N5 0.000 -1.791 -1.292 -1.50 +2.07", "N6 -1.556 0.898 -1.292 -1.51 +2.08", "N7 1.556 0.900 -1.292 -1.50 +2.07", "Ga8 -0.001 2.160 -0.841 +1.58 +2.07", "Ga9 1.871 -1.077 -0.844 +1.58 +2.06", "Ga10 -1.872 -1.080 -0.842 +1.59 +2.07", "Ga11 0.002 -1.928 1.957 +1.61 +1.35", "Ga12 -1.672 0.963 1.957 +1.61 +1.35", "Ga13 1.676 0.966 1.962 +1.62 +1.35", "Ga14 -0.006 -3.695 -0.673 +1.62 +1.10", "Ga15 -3.209 1.853 -0.673 +1.62 +1.11", "Ga16 3.212 1.850 -0.674 +1.62 +1.09"]}, "references": {"Rh_i(-1)": "One Rh lies between the sites, with 3 N at 2.08 to 2.43 Å and 5 Ga at 2.16 to 2.50 Å. Of the host's other atoms, these have drawn apart: N–Ga from 1.95 to 2.80 Å and Ga–N from 1.95 to 2.86 Å."}, "primitive_cell_Å": ["3.1839 0.0000 0.0000", "-1.5920 2.7574 0.0000", "0.0000 0.0000 5.1846"], "supercell_matrix": [[3, -1, 1], [-2, -3, 2], [1, -2, -2]], "nearest_image_Å": 12.6}, "run_times": ["r²SCAN relaxation in VASP, with core levels and a triplet's single point, 2 runs (157 atoms): 1,129 to 1,436 s each on 16 vCPUs (AMD EPYC, Intel Xeon).", "r²SCAN relaxation of the perfect cell in VASP, with core levels (156 atoms): 701 s on 16 vCPUs (AMD EPYC).", "r²SCAN single point in VASP, and its Bader charges in critic2, 3 runs (156 to 157 atoms): 601 to 702 s each on 16 vCPUs (AMD EPYC, Intel Xeon).", "r²SCAN single points without a core hole and with each, in VASP, from a semilocal warm-up, 4 runs (156 to 157 atoms): 816 to 2,577 s each on 16 vCPUs (AMD EPYC).", "HSE06 single point without a core hole, in VASP, from a semilocal warm-up, 3 runs (156 to 157 atoms): 2,032 to 3,015 s each on 16 vCPUs (AMD EPYC).", "HSE06 single point with a core hole, in VASP, from a semilocal warm-up, 6 runs (156 to 157 atoms): 1,786 to 3,952 s each on 16 vCPUs (AMD EPYC, Intel Xeon).", "PBEsol single points without a core hole and with each, in VASP, from a semilocal warm-up, 4 runs (156 to 157 atoms): 486 to 1,210 s each on 16 vCPUs (AMD EPYC, Intel Xeon).", "PBEsol single point without a core hole, in VASP, from a semilocal warm-up (156 atoms): 181 s on 16 vCPUs (Intel Xeon)."]}